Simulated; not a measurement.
{"material": "amorphous Si₅₂Al₂₈B₂₀ oxide", "nominal_atomic_percent": {"Al": 10.14, "B": 7.25, "O": 63.77, "Si": 18.84}, "how_its_cells_were_made": "The learned potential PET-MAD-S 1.6 cooled 6 melts of about 101 atoms (starting temperature 4200 to 4500 K) at 110 to 120 K/ps, with its pressure corrected to DFT's, to 45% of their starting temperature, and then to 300 K in a few ps. VASP, in r²SCAN+rVV10 without spin, then relaxed each glass's atoms and volume at 0 K. Springs kept the hot anions from pairing. So fast a quench leaves more disorder than a real glass has, and the composition may really crystallise or unmix.", "cell": "Number 4 of 6. One cell's values scatter about the glass's.", "atoms_in_the_cell": {"Al": 11, "B": 7, "O": 65, "Si": 19}, "structure": {"method": "A learned potential's quench, last relaxed in r²SCAN+rVV10 by our DFT code.", "cubic_cell_side_angstrom": 11.109, "positions_angstrom": {"Al": [[2.18, 2.27, 2.81], [6.5, 10.53, 2.34], [3.39, 1.07, 9.38], [6.76, 0.4, 5.46], [5.02, 9.11, 4.39], [2.41, 9.54, 5.65], [6.11, 7.11, 2.66], [5.18, 2.13, 3.5], [11.11, 3.75, 6.68], [5.83, 8.86, 0.26], [3.2, 6.87, 0.66]], "B": [[2.44, 4.05, 0.8], [2.99, 1.14, 5.09], [4.97, 0.53, 0.78], [2.26, 0.45, 0.66], [10.7, 9.01, 9.22], [9.83, 4.69, 9.23], [0.68, 7.45, 10.57]], "O": [[0.12, 8.17, 3.29], [3.99, 10.92, 8.39], [6.11, 1.87, 4.85], [7.16, 5.77, 2.26], [0.06, 7.96, 0.63], [2.48, 7.84, 2.06], [6.87, 4.71, 7.19], [3.25, 1.72, 6.27], [2.34, 8.12, 4.64], [3.47, 1.85, 3.92], [1.7, 3.8, 6.61], [5.21, 5.93, 8.78], [1.08, 3.28, 3.61], [1.89, 6.92, 10.62], [3.27, 5.03, 0.33], [4.17, 9.56, 5.96], [1.76, 9.94, 0.99], [8.67, 5.39, 9.02], [6.55, 8.66, 1.87], [1.2, 3.67, 0.56], [3.68, 11.01, 0.96], [10.16, 8.75, 5.62], [8.44, 0.55, 5.54], [2.11, 0.74, 10.46], [4.82, 1.5, 10.74], [4.31, 4.09, 7.03], [5.84, 3.29, 9.09], [5.05, 8.58, 8.15], [4.08, 8.49, 0.44], [1.7, 1.15, 1.68], [10.95, 9.97, 10.18], [10.52, 4.67, 2.12], [5.6, 3.92, 0.48], [7.27, 7.24, 7.79], [10.14, 4.58, 10.58], [4.08, 9.62, 2.96], [10.58, 4.17, 8.25], [9.86, 2.39, 0.91], [10.28, 0.84, 3.78], [10.45, 10.52, 1.52], [0.01, 7.72, 9.39], [9.0, 7.0, 4.05], [3.24, 3.47, 1.84], [10.05, 9.41, 8.1], [5.46, 3.93, 3.0], [7.81, 3.1, 2.34], [8.2, 0.53, 2.03], [5.62, 7.52, 4.23], [6.21, 10.75, 6.92], [10.87, 0.11, 6.28], [5.97, 10.61, 0.52], [9.0, 9.57, 3.4], [1.47, 5.88, 3.31], [4.65, 6.21, 1.8], [5.5, 1.1, 2.06], [10.59, 4.97, 4.78], [2.32, 0.01, 4.87], [7.39, 2.1, 11.03], [6.3, 10.36, 4.1], [9.07, 5.89, 6.46], [1.32, 9.3, 6.94], [7.9, 4.6, 4.44], [6.42, 7.8, 10.22], [10.2, 2.57, 5.86], [3.01, 2.59, 8.68]], "Si": [[9.57, 10.94, 2.77], [1.59, 7.5, 3.4], [5.96, 7.4, 8.74], [5.5, 4.5, 8.02], [4.89, 10.02, 7.42], [0.2, 9.57, 0.59], [9.91, 1.08, 5.41], [7.98, 5.81, 7.63], [3.25, 9.4, 1.6], [10.68, 3.81, 0.74], [7.14, 4.39, 3.03], [3.02, 3.08, 7.16], [8.31, 2.05, 1.25], [9.07, 5.62, 4.89], [5.95, 2.72, 10.57], [9.85, 8.37, 4.11], [10.89, 9.68, 6.75], [4.61, 4.57, 1.56], [0.38, 4.68, 3.44]]}}, "density": {"method": "The volume that VASP's r²SCAN+rVV10 gave after the learned potential's quench.", "known_error": "It was 4% from the measured density (root mean square) in 45 oxide glasses and dense films.", "g_per_cm3": 2.36}, "thermal_conductivity": {"method": "Calculated by the harmonic theory of Allen and Feldman, in r²SCAN+rVV10 without spin, by our plane-wave PAW DFT code. That relaxed the cell's atoms again at its volume, to 0.003 eV/Å, and found its force constants by perturbation theory, at 500 eV and Γ. They were interpolated to 4×4×4 wavevectors, with the long-ranged forces of the Born charges. A mode's diffusivity sums its couplings to the others by the heat flux, and we gave that sum's delta function a Gaussian's standard deviation of 1.5 meV, which is four spacings of the lower half of the modes. The modes have Bose–Einstein statistics, and the structure is frozen at every temperature. Anharmonicity, the long free paths of sound waves, any electrons' heat and a film's interfaces are left out.", "known_error": "It usually reads low, and it failed its check on films. For about 55 bulk oxide glasses at room temperature, it gave a median 0.8 of the measured value, and 0.65 to 1.1 for eight in ten. About a quarter of those were measured as diffusivities, which we multiplied by our own heat capacities. For 19 oxide and nitride films the median was 0.8 too, but that range was 0.5 to 1.6, and it predicted the changes between one laboratory's films no better than assuming none. In–Zn and In–Ga–Zn oxides read 0.45 to 0.75, and no oxide of Hf or Zr could be checked. Other temperatures are nearly unchecked, and the cold values can be much lower still, as Si₃N₄'s was at 100 K.", "cautions": ["Some of these results are doubtful; see the notes after them."], "at_300_k_w_per_m_k": 0.896, "along_x_y_and_z_at_300_k_w_per_m_k": [0.854, 0.906, 0.927], "by_temperature_w_per_m_k": {"100 K": 0.44, "150 K": 0.611, "200 K": 0.735, "250 K": 0.827, "300 K": 0.896, "400 K": 0.99, "500 K": 1.05, "600 K": 1.09}, "notes_on_the_results": {"cautions": ["In this cell, some interpolated modes away from Γ are imaginary, and are left out."]}}, "dielectric_response": {"method": "Perturbation theory in r²SCAN+rVV10 by our DFT code, on a shifted 2×2×2 mesh, with the ions' part from the harmonic modes at Γ. One soft mode can dominate that part in a cell.", "known_error": "These weren't themselves checked against measurements. In 356 oxide cells both constants were a median 2% above those of a method in VASP, whose static constant erred by about 25% against measured oxides. That one was 1.6 to 1.8 times too high for five of nine films with much La or Zr, and only 0.4 to 0.6 of the four highest measured constants, those of Nb₂O₅, SrTa₂O₆, LaLuO₃ and a bismuth borate.", "electronic_dielectric_constant": 2.29, "static_dielectric_constant": 5.21, "mean_born_charges_e": {"Al": 2.66, "B": 2.21, "O": -1.63, "Si": 3.24}}, "run_times": ["r²SCAN+rVV10 relaxation, perturbation theory with a field and Allen–Feldman sums in our DFT code (102 atoms): 426 s on 16 vCPUs (AMD EPYC)."]}